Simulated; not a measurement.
{"formula": "CoAlIrO6", "space_group": "P-31c", "property": "altermagnetism and spin splitting", "method": {"name": "r²SCAN+U (U = 2.3 eV on Co)", "program": "dft", "known_error": "Its classing of a given order agreed with a second analysis for all 137 antiferromagnets in our tests, so it is as sure as the calculated order and structure."}, "notes": ["These values belong to the calculated collinear order, which may well not be the real one, and another order would have others.", "The values leave out spin–orbit coupling.", "The remaining notes are on the crystal's structure and ground state.", "A non-collinear magnetic order, of which none was calculated, may be lower.", "The magnetic orders were compared without spin–orbit coupling, which is strong on Ir, and can change which is lowest.", "r²SCAN+U can choose the wrong magnetic order, or give one to a crystal that really has none."], "caution": "The crystal's structure or ground state is in some doubt; see the notes after the results.", "structure": {"cell": {"a": 4.917, "c": 8.583}, "sites": [["Co", "2b", 0, 0, 0], ["Al", "2c", "1/3", "2/3", 0.25], ["Ir", "2d", "2/3", "1/3", 0.25], ["O", "12i", 0.0042, 0.3519, 0.1318]], "relaxed_in": "r²SCAN+U (U = 2.3 eV on Co)", "starting_structure": "a calculated one from the Alexandria database"}, "values": {"is_altermagnet": false, "largest_spin_moment_within_a_sphere_μB": 2.65, "best_other_order_less_best_altermagnet_meV_per_magnetic_atom": -39}, "ground_state": {"method": "r²SCAN+U", "program": "dft", "energy_above_hull_meV_per_atom": 122, "magnetic_order": "antiferromagnetic"}, "notes_on_the_results": {"notes": ["In the calculated order, spins are opposed in 2/3 of the Co–Ir pairs at 3.56 Å and in none of the Co–Co pairs at 4.29 Å. The real crystal's pattern can be another.", "It isn't an altermagnet, since a translation takes one spin's atoms to the other's, which makes the two spins' bands the same at every k-point. Of the orders that were searched, the best altermagnet lies 39 meV per Co or Ir atom higher. That compares the best order of each sort on the structure and k-points of the search's rougher runs, and so leaves out what each gains by relaxing.", "The remaining notes are on the crystal's structure and ground state.", "In its magnetic order, a distortion strains the crystal by up to 0.5% and shifts atoms by up to 0.01 Å, which is averaged out in the structure that is given.", "The crystal comes out as a metal with its U, which suits insulators: a U favours moments, and an order of charges or orbitals that would open a gap can be missed.", "Spin–orbit coupling takes the ground state's density of states at the Fermi level from 0.14 to 0.19 per eV per atom."]}}